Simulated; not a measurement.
{"formula": "C12H20CoN2O12", "space_group": "P-1", "property": "refractive index and optical absorption", "method": {"name": "r²SCAN+U+rVV10 by independent particles, moved to HSE06's gap, without excitons, local fields, phonons or spin–orbit coupling", "program": "dft", "known_error": "We have no test on magnets, and in our tests on 54 other crystals with direct gaps over 1.2 eV, it missed the refractive index measured below the gap by 3% on average."}, "notes": ["In a magnet one shift for all transitions is crude, and those within an ion's own shell, which colour many such crystals, are missing.", "The onsets share the error of HSE06's gap. In our tests on 44 magnetic insulators of 3d metals, HSE06 missed the measured gap, mostly an edge of absorption, by 0.7 eV on average, and was usually too wide.", "The remaining notes are on the crystal's structure and ground state.", "In our tests on oxides, the gap in r²SCAN with a U missed measured ones by 0.5 eV on average, and was about as often too wide as too narrow.", "r²SCAN+U+rVV10 can choose the wrong magnetic order, or give one to a crystal that really has none.", "With a U, an order of the d orbitals can distort a crystal far more than it really does."], "caution": "Some of these results are doubtful; see the notes after them.", "structure": {"cell": {"a": 7.256, "b": 7.52, "c": 7.802, "alpha": 100.21, "beta": 102.99, "gamma": 94.92}, "sites": [["N", "2i", 0.381, 0.2946, 0.7703], ["H", "2i", 0.0428, 0.926, 0.3321], ["H", "2i", 0.0678, 0.3737, 0.1105], ["H", "2i", 0.0821, 0.6786, 0.0816], ["H", "2i", 0.084, 0.9135, 0.6579], ["H", "2i", 0.2199, 0.696, 0.7679], ["H", "2i", 0.2952, 0.2911, 0.3318], ["H", "2i", 0.3292, 0.4871, 0.972], ["H", "2i", 0.3516, 0.1173, 0.0292], ["H", "2i", 0.3738, 0.9544, 0.1281], ["H", "2i", 0.4083, 0.1029, 0.5572], ["Co", "1a", 0, 0, 0], ["C", "2i", 0.1936, 0.6382, 0.4036], ["C", "2i", 0.2511, 0.5139, 0.531], ["C", "2i", 0.2596, 0.5667, 0.713], ["C", "2i", 0.3014, 0.343, 0.4717], ["C", "2i", 0.3205, 0.4545, 0.8298], ["C", "2i", 0.3656, 0.2359, 0.5924], ["O", "2i", 0.0168, 0.727, 0.9766], ["O", "2i", 0.0352, 0.9997, 0.7404], ["O", "2i", 0.1587, 0.7941, 0.4664], ["O", "2i", 0.1873, 0.5787, 0.2399], ["O", "2i", 0.2981, 0.0549, 0.1119], ["O", "2i", 0.4582, 0.1998, 0.8849]], "relaxed_in": "r²SCAN+U+rVV10 (U = 2.3 eV on Co)", "starting_structure": "a measured one from the Crystallography Open Database"}, "values": {"refractive_index_at_long_wavelengths": 1.76, "electronic_permittivity": 3.09, "refractive_index_at_589_nm": 1.82, "refractive_index_at_589_nm_by_polarisation": {"at 27° from a": 1.5, "at 46° from c": 1.82, "at 42° from b": 2.09}, "birefringence_at_long_wavelengths": 0.491, "birefringence_at_589_nm": 0.594, "abbe_number": 15, "onset_of_direct_absorption_at_1_per_μm_eV": 3.84, "onset_above_band_gap_eV": 0.54, "onset_of_direct_absorption_at_10_per_μm_eV": 3.9, "direct_absorption_at_589_nm_per_μm": 0, "efficiency_of_an_ideal_solar_cell_0.5_μm_thick_by_direct_absorption_percent": 0.6}, "ground_state": {"method": "r²SCAN+U+rVV10", "program": "dft", "energy_above_hull_meV_per_atom": 198, "magnetic_order": "antiferromagnetic", "kind_of_order_is_decided_in_this_method": false}, "notes_on_the_results": {"notes": ["Every transition is moved up by 0.80 eV, which makes the least direct gap 3.29 eV, as in HSE06. That is also its band gap.", "The transition across r²SCAN+U+rVV10's least direct gap is forbidden or nearly so: its Kane energy 2|p|²/m is under 0.01 eV. The first transition at that point whose mean Kane energy is 1 eV or more lies 0.62 eV higher.", "Direct absorption that is under 1 per μm, but can still matter in a thick piece, begins at the least direct gap of 3.29 eV.", "Some polarisation reaches 1 per μm at 3.37 eV, but from 3.44 to 3.78 eV none does, and only at 4.75 eV do they all. The first polarisation lies at 40° from b and the last nearly perpendicular to the bc plane, 74° apart. In between, the strongest absorption falls back to 0.07 per μm, at 3.59 eV.", "Up to 10 eV, the mean ε₂, smoothed by 0.1 eV, has 5 peaks, of which the lowest in energy and the most prominent are 3.9 at 4.0 eV, 2.8 at 5.3 eV, 1.8 at 6.2 eV and 1.7 at 7.9 eV.", "A weaker band lies below the main absorption, and the onset at 1 per μm may be either's.", "The remaining notes are on the crystal's structure and ground state.", "Its volume ends 6% smaller than in the measured structure from which it began. The calculation leaves out thermal and zero-point expansion.", "The crystal's relaxation began in space group C2/m with 47 atoms in the primitive cell, and didn't keep that symmetry.", "The magnetic order is undecided, since the orders that were compared may have ended in different structures or states."]}, "run_times": {"this_property": ["HSE06 single point with band energies (94 atoms, 12 k-points, bands at 7 k-points, spin-polarised): 1.8 min on 32 vCPUs (AMD EPYC).", "r²SCAN+U+rVV10 single point with independent-particle optics (94 atoms, 48 k-points, 24-point k-mesh for the optics, 386 bands, k·p interpolation between the k-points, spin-polarised): 4.9 min on 16 vCPUs (AMD EPYC).", "r²SCAN+U+rVV10 single point with independent-particle optics (94 atoms, 48 k-points, 1 k-point for the optics, 128 empty bands, spin-polarised): 5.6 min on 16 vCPUs (AMD EPYC).", "Together these used 3.8 vCPU-hours."]}}